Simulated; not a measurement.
{"molecule": "ZrCl(OMe)2", "what": "How chlorodimethoxozirconium ionises, takes up an electron and breaks into ions, in the gas", "formula": "C2H6ClO2Zr", "ligands": {"OMe": "methoxo"}, "about": "Each species is calculated as one molecule in vacuum, in its lowest form found. Molecules are chosen to fill series, and some have never been made.", "series": ["The ions of MCl(OMe)2, in the gas", "The ions of ZrClX2, in the gas", "The ions of ZrClₙ(OMe)2, in the gas", "The ions of ZrCl₃₋ₙ(OMe)ₙ, in the gas", "The ions of ZrCl(OMe)ₙ, in the gas", "Ions by the loss of Cl from MCl(OMe)2, in the gas", "Ions by the loss of Cl from ZrClX2, in the gas", "Ions by the loss of Cl from ZrCl₃₋ₙ(OMe)ₙ, in the gas", "Ions by the loss of Cl from ZrCl(OMe)ₙ, in the gas", "Ions by the loss of OMe from MCl(OMe)2, in the gas", "Ions by the loss of X from ZrClX2, in the gas", "Ions by the loss of OMe from ZrClₙ(OMe)2, in the gas", "Ions by the loss of OMe from ZrCl₃₋ₙ(OMe)ₙ, in the gas", "Ions by the loss of OMe from ZrCl(OMe)ₙ, in the gas"], "method": {"program": "PySCF 2.15.1, with density fitting. Our own code converges most of its orbitals, by direct minimisation, moves the atoms, and does some of its sums in a faster order.", "structures": "Relaxed in ωB97X-D3(BJ) and def2-TZVP (def2-SVP on C and H past 12 atoms), with core potentials beyond Kr, and with diffuse s and p functions for an anion. Differences of its forces gave the harmonic vibrations. Hirshfeld's charges and spins rest on spherical, spin-restricted Hartree–Fock atoms in their ground configurations, with fractional fillings.", "search": "A neutral's shapes, conformers and spins were searched with the learned potential OrbMol-v2, and then with DFT. Each ion was relaxed in its likely spins, first in def2-SVP, from the neutral's structure, from forms that the potential proposed and, with up to 8 atoms, from stretched and bent ones. It's the lowest form that any start reached, even if its bonds changed. Other isomers weren't searched for, and may lie lower.", "energies": "Differences of single points on those structures, with all electrons and scalar relativity (X2C), in x2c-TZVPPall with diffuse s, p and d functions (on H, x2c-TZVPall with a diffuse s). Each electronic state is the lowest found in ωB97X-D3(BJ), and the other methods start from it. Open shells are unrestricted, and so is a singlet where that was found to lower it. The main method is ωB97M-V, whose VV10 term is added after convergence, and B2GP-PLYP is a double hybrid. Each species has the spin that is lowest in ωB97M-V, unless all three other functionals put another lower. PBE0, and r²SCAN more so, tend to spread a hole or an extra electron too widely, which makes such ions too stable. An anion counts only if it holds its electron, in ωB97M-V and at its own structure, since the energy of one that doesn't depends on the basis.", "CCSD(T)": "On BHandHLYP's determinant of the same state, in x2c-QZVPPall with diffuse s to f functions (on H, x2c-TZVPPall with diffuse s and p). The empty orbitals are cut to the natural ones with fillings over about 10⁻⁴, and MP2 adds the rest. The valence is correlated, with the outer core of groups 1 to 12 and the filled d shell of groups 13 and 14. It isn't extrapolated to a complete basis.", "shared_terms": "Every method's value includes the same spin–orbit shift, from two-component X2C with Boettger's screening, in a split-valence basis, with 30% exact and 70% non-collinear Slater exchange, whose spin part is scaled where a transition metal's spin would otherwise change. In tests that scaling itself lowered a state by up to 0.14 eV (2% of an ionisation energy), and which states had it isn't recorded. The shift can also miss much of a degenerate level's lowering, which matters most in small radicals of heavy metals. Adiabatic values and thresholds are for 0 K, with the same unscaled zero-point energies. Vertical ones have none. An affinity is positive where the anion lies below the neutral.", "neutrals_whose_search_was_refined_in_PBE0-D3(BJ)_in_dft": ["ZrCl(OMe)2", "OCH3"]}, "checks_against_measurements": ["On 24 measured vertical ionisation energies of transition metals' compounds (d⁰ and d¹⁰ halides and oxides, metallocenes and two carbonyls), ωB97M-V is off by a mean of 0.22 eV (2.3%), which passes the limit of 5% that was set beforehand, as do its trends. It had no case like this one, so this counts as unchecked.", "On 23 measured adiabatic ionisation energies of transition metals' compounds (small oxides, carbonyls, Cp compounds and three monofluorides), ωB97M-V is off by a mean of 0.22 eV (2.9%), which passes the limit of 5% that was set beforehand, as do its trends. It had no case like this one, so this counts as unchecked.", "On 36 measured adiabatic electron affinities of transition metals' compounds (mostly oxides and carbonyls, with only two halides), ωB97M-V is off by a mean of 0.20 eV (9.8%), which passes the limit of 12% that was set beforehand, as do its trends. It had no case like this one, so this counts as unchecked.", "On 14 measured vertical detachment energies (two thirds of them of metal halides' closed-shell anions), ωB97M-V is off by a mean of 0.13 eV (2.7%), but that is too few to judge. It gave no value for 1 more. Its mean signed error is -2.0%, and its largest is 0.22 eV. Its differences between related molecules are 17% off, and 5 of the 5 that are clearly not zero have the right sign. The other methods' mean errors are PBE0-D3(BJ) 11.1% on 14, r²SCAN-D4 15.0% on 14, B2GP-PLYP-D3(BJ) 5.4% on 14, CCSD(T) 1.2% on 14.", "On 16 measured thresholds of dissociative ionisation (of halomethanes, three hydrides and three carbonyls), ωB97M-V is off by a mean of 0.25 eV (2.1%), which passes the limit of 3% that was set beforehand, as do its trends. It had no case like this one, so this counts as unchecked.", "Vertical affinities and the other thresholds have no check of their own."], "check_of_the_search": "120 of these molecules, of up to 25 atoms, were drawn at random and calculated again from other starts, with twice the search. Of 63 main-group ones, 59 kept their ionisation energies and adiabatic affinity within 0.05 eV (about 0.5% of an ionisation energy), and in 1 a value changed by over 0.2 eV or only one search found the ion. Of 57 with a transition metal, 54 kept their ionisation energies and adiabatic affinity within 0.05 eV (about 0.5% of an ionisation energy), and in none a value changed by over 0.2 eV or only one search found the ion.", "check_in_a_second_code": "Psi4 1.11 repeated ωB97M-V's single points for 56 small molecules drawn at random, from its own first guess and with no search for the electronic state. Of 99 adiabatic ionisation energies and affinities, 88 agree within 0.02 eV (about 0.2% of an ionisation energy, or 1% of an affinity), and 9 differ by over 0.1 eV. In 8 of those Psi4's total energies are the higher, as they would be if it stopped in a higher state. The median difference is 0.3 meV. ", "doubts": ["Some of these results are doubtful; see the notes after them."], "ionisation": {"vertical_ionisation_energy": {"eV": {"ωB97M-V": 6.7, "PBE0-D3(BJ)": 6.7, "r²SCAN-D4": 6.67, "B2GP-PLYP-D3(BJ)": 6.63, "CCSD(T)": 6.7}, "agreement": "They agree on its sign, and span 0.07 eV (1% of ωB97M-V's).", "of_which_eV": {"spin–orbit": 0.0}}, "adiabatic_ionisation_energy": {"eV": {"ωB97M-V": 6.49, "PBE0-D3(BJ)": 6.46, "r²SCAN-D4": 6.43, "B2GP-PLYP-D3(BJ)": 6.42, "CCSD(T)": 6.49}, "agreement": "They agree on its sign, and span 0.07 eV (1% of ωB97M-V's).", "of_which_eV": {"zero-point": 0.03, "spin–orbit": 0.0}}, "the_ion's_relaxation_from_the_neutral's_structure_in_ωB97M-V_eV": -0.25, "the_orbital_that_is_emptied_in_ωB97M-V": {"percent_on": {"Zr 4d": 65, "Zr 5s": 31, "beyond the free atoms' filled and partly filled shells": 4}, "rms_radius_Å": 1.6, "without_that_electron_it_is_a": "singlet"}}, "attachment": {"vertical_electron_affinity": {"eV": {"ωB97M-V": 0.47, "PBE0-D3(BJ)": 0.4, "r²SCAN-D4": 0.34, "B2GP-PLYP-D3(BJ)": 0.51, "CCSD(T)": 0.61}, "agreement": "They agree on its sign, and span 0.27 eV (57% of ωB97M-V's).", "of_which_eV": {"spin–orbit": 0.0}}, "adiabatic_electron_affinity": {"eV": {"ωB97M-V": 0.56, "PBE0-D3(BJ)": 0.47, "r²SCAN-D4": 0.42, "B2GP-PLYP-D3(BJ)": 0.57, "CCSD(T)": 0.68}, "agreement": "They agree on its sign, and span 0.26 eV (46% of ωB97M-V's).", "of_which_eV": {"zero-point": 0.05, "spin–orbit": 0.0}}, "anion's_vertical_detachment_energy": {"eV": {"ωB97M-V": 0.57, "PBE0-D3(BJ)": 0.48, "r²SCAN-D4": 0.43, "B2GP-PLYP-D3(BJ)": 0.59, "CCSD(T)": 0.7}, "agreement": "They agree on its sign, and span 0.27 eV (47% of ωB97M-V's).", "of_which_eV": {"spin–orbit": 0.0}}, "the_ion's_relaxation_from_the_neutral's_structure_in_ωB97M-V_eV": -0.05, "the_extra_electron's_orbital_in_the_relaxed_anion_in_ωB97M-V": {"percent_on": {"Zr 4d": 51, "Zr 5s": 43, "beyond the free atoms' filled and partly filled shells": 5}, "rms_radius_Å": 2.3, "without_that_electron_it_is_a": "doublet"}}, "breaking": {"a_threshold_is": "The least energy that an electron has to bring, for two parts at rest in their lowest forms. An ion can appear later than that, since no barrier or rate of breaking is calculated, and attachment happens only at the molecule's resonances, which aren't calculated either. A negative threshold means that the step gives out energy. To break a bond into neutrals or an ion pair, an electron usually has to excite the molecule first, which can take several eV more than the energy given. Only the breaks that are listed were calculated, and another, such as one within a ligand or the loss of H2 or HX, may need less.", "breaks": [{"parts": [{"species": "Zr(OMe)2", "name": "dimethoxozirconium", "spins": {"Zr(OMe)2": "singlet", "Zr(OMe)2⁺": "doublet", "Zr(OMe)2⁻": "doublet"}, "in_ωB97M-V_eV": {"adiabatic ionisation energy": 5.78, "adiabatic electron affinity": 0.63}}, {"species": "Cl", "name": "chlorine atom", "spins": {"Cl": "doublet", "Cl⁺": "triplet", "Cl⁻": "singlet"}, "in_ωB97M-V_eV": {"adiabatic ionisation energy": 12.99, "adiabatic electron affinity": 3.59}}], "thresholds": [{"bond dissociation energy at 0 K": "ZrCl(OMe)2 → Zr(OMe)2 + Cl", "eV": {"ωB97M-V": 5.44, "PBE0-D3(BJ)": 5.46, "r²SCAN-D4": 5.53, "B2GP-PLYP-D3(BJ)": 5.52, "CCSD(T)": 5.42}, "agreement": "They agree on its sign, and span 0.11 eV (2% of ωB97M-V's).", "of_which_eV": {"zero-point": -0.04, "spin–orbit": -0.06}}, {"dissociative ionisation": "e⁻ + ZrCl(OMe)2 → Zr(OMe)2⁺ + Cl + 2 e⁻", "eV": {"ωB97M-V": 11.22, "PBE0-D3(BJ)": 11.15, "r²SCAN-D4": 11.18, "B2GP-PLYP-D3(BJ)": 11.18, "CCSD(T)": 11.23}, "agreement": "They agree on its sign, and span 0.08 eV (1% of ωB97M-V's).", "of_which_eV": {"zero-point": -0.01, "spin–orbit": -0.04}, "dissociation_energy_of_ZrCl(OMe)2⁺_into_these_in_ωB97M-V_eV": 4.73}, {"dissociative ionisation": "e⁻ + ZrCl(OMe)2 → Zr(OMe)2 + Cl⁺ + 2 e⁻", "eV": {"ωB97M-V": 18.42, "PBE0-D3(BJ)": 18.43, "r²SCAN-D4": 18.56, "B2GP-PLYP-D3(BJ)": 18.41, "CCSD(T)": 18.32}, "agreement": "They agree on its sign, and span 0.24 eV (1% of ωB97M-V's).", "of_which_eV": {"zero-point": -0.04, "spin–orbit": -0.04}, "dissociation_energy_of_ZrCl(OMe)2⁺_into_these_in_ωB97M-V_eV": 11.94}, {"dissociative attachment": "e⁻ + ZrCl(OMe)2 → Zr(OMe)2⁻ + Cl", "eV": {"ωB97M-V": 4.81, "PBE0-D3(BJ)": 4.89, "r²SCAN-D4": 4.99, "B2GP-PLYP-D3(BJ)": 4.88, "CCSD(T)": 4.73}, "agreement": "They agree on its sign, and span 0.26 eV (5% of ωB97M-V's).", "of_which_eV": {"zero-point": -0.08, "spin–orbit": -0.04}, "dissociation_energy_of_ZrCl(OMe)2⁻_into_these_in_ωB97M-V_eV": 5.37}, {"dissociative attachment": "e⁻ + ZrCl(OMe)2 → Zr(OMe)2 + Cl⁻", "eV": {"ωB97M-V": 1.85, "PBE0-D3(BJ)": 1.94, "r²SCAN-D4": 1.96, "B2GP-PLYP-D3(BJ)": 2.01, "CCSD(T)": 1.9}, "agreement": "They agree on its sign, and span 0.16 eV (9% of ωB97M-V's).", "of_which_eV": {"zero-point": -0.04, "spin–orbit": -0.02}, "dissociation_energy_of_ZrCl(OMe)2⁻_into_these_in_ωB97M-V_eV": 2.42}, {"ion pair": "e⁻ + ZrCl(OMe)2 → Zr(OMe)2⁺ + Cl⁻ + e⁻", "eV": {"ωB97M-V": 7.63, "PBE0-D3(BJ)": 7.63, "r²SCAN-D4": 7.6, "B2GP-PLYP-D3(BJ)": 7.67, "CCSD(T)": 7.71}, "agreement": "They agree on its sign, and span 0.11 eV (1% of ωB97M-V's).", "of_which_eV": {"zero-point": -0.01, "spin–orbit": 0.0}}]}, {"parts": [{"species": "ZrCl(OMe)", "name": "chloro(methoxo)zirconium", "spins": {"ZrCl(OMe)": "triplet", "ZrCl(OMe)⁺": "doublet", "ZrCl(OMe)⁻": "doublet"}, "in_ωB97M-V_eV": {"adiabatic ionisation energy": 6.4, "adiabatic electron affinity": 1.12}}, {"species": "OCH3", "name": "methoxy radical", "spins": {"OCH3": "doublet", "OCH3⁺": "singlet", "OCH3⁻": "singlet"}, "in_ωB97M-V_eV": {"adiabatic ionisation energy, to OCH3⁺ (rearranged)": 7.17, "adiabatic electron affinity": 1.46}, "notes": ["OCH3⁺ has 1 stretched or broken C–H bond (1.89 Å) and 1 new O–H contact at a bonding distance (0.98 Å).", "In the search's def2-SVP, the lowest form with the neutral's bonds is a triplet 3.5 eV higher, which may not be a minimum."]}], "thresholds": [{"bond dissociation energy at 0 K": "ZrCl(OMe)2 → ZrCl(OMe) + OCH3", "eV": {"ωB97M-V": 5.21, "PBE0-D3(BJ)": 5.02, "r²SCAN-D4": 5.02, "B2GP-PLYP-D3(BJ)": 5.31, "CCSD(T)": 5.36}, "agreement": "They agree on its sign, and span 0.34 eV (7% of ωB97M-V's).", "of_which_eV": {"zero-point": -0.14, "spin–orbit": -0.01}}, {"dissociative ionisation": "e⁻ + ZrCl(OMe)2 → ZrCl(OMe)⁺ + OCH3 + 2 e⁻", "eV": {"ωB97M-V": 11.61, "PBE0-D3(BJ)": 11.46, "r²SCAN-D4": 11.44, "B2GP-PLYP-D3(BJ)": 11.72, "CCSD(T)": 11.82}, "agreement": "They agree on its sign, and span 0.38 eV (3% of ωB97M-V's).", "of_which_eV": {"zero-point": -0.12, "spin–orbit": 0.0}, "dissociation_energy_of_ZrCl(OMe)2⁺_into_these_in_ωB97M-V_eV": 5.12}, {"dissociative ionisation": "e⁻ + ZrCl(OMe)2 → ZrCl(OMe) + OCH3⁺ (rearranged) + 2 e⁻", "eV": {"ωB97M-V": 12.38, "PBE0-D3(BJ)": 12.39, "r²SCAN-D4": 12.46, "B2GP-PLYP-D3(BJ)": 12.49, "CCSD(T)": 12.5}, "agreement": "They agree on its sign, and span 0.12 eV (1% of ωB97M-V's).", "of_which_eV": {"zero-point": -0.03, "spin–orbit": -0.01}, "dissociation_energy_of_ZrCl(OMe)2⁺_into_these_in_ωB97M-V_eV": 5.9}, {"dissociative attachment": "e⁻ + ZrCl(OMe)2 → ZrCl(OMe)⁻ + OCH3", "eV": {"ωB97M-V": 4.08, "PBE0-D3(BJ)": 4.14, "r²SCAN-D4": 4.25, "B2GP-PLYP-D3(BJ)": 4.27, "CCSD(T)": 4.19}, "agreement": "They agree on its sign, and span 0.19 eV (5% of ωB97M-V's).", "of_which_eV": {"zero-point": -0.16, "spin–orbit": -0.03}, "dissociation_energy_of_ZrCl(OMe)2⁻_into_these_in_ωB97M-V_eV": 4.65}, {"dissociative attachment": "e⁻ + ZrCl(OMe)2 → ZrCl(OMe) + OCH3⁻", "eV": {"ωB97M-V": 3.74, "PBE0-D3(BJ)": 3.65, "r²SCAN-D4": 3.64, "B2GP-PLYP-D3(BJ)": 3.81, "CCSD(T)": 3.82}, "agreement": "They agree on its sign, and span 0.18 eV (5% of ωB97M-V's).", "of_which_eV": {"zero-point": -0.17, "spin–orbit": -0.01}, "dissociation_energy_of_ZrCl(OMe)2⁻_into_these_in_ωB97M-V_eV": 4.31}, {"ion pair": "e⁻ + ZrCl(OMe)2 → ZrCl(OMe)⁺ + OCH3⁻ + e⁻", "eV": {"ωB97M-V": 10.15, "PBE0-D3(BJ)": 10.09, "r²SCAN-D4": 10.05, "B2GP-PLYP-D3(BJ)": 10.22, "CCSD(T)": 10.27}, "agreement": "They agree on its sign, and span 0.22 eV (2% of ωB97M-V's).", "of_which_eV": {"zero-point": -0.15, "spin–orbit": 0.0}}]}], "notes": ["In ωB97M-V the lowest dissociative ionisation here is e⁻ + ZrCl(OMe)2 → Zr(OMe)2⁺ + Cl + 2 e⁻, at 11.22 eV. It's the lowest in the other methods too.", "In ωB97M-V the lowest dissociative attachment here is e⁻ + ZrCl(OMe)2 → Zr(OMe)2 + Cl⁻, at 1.85 eV. It's the lowest in the other methods too."]}, "structures": [{"species": "ZrCl(OMe)2", "spin": "doublet", "⟨S²⟩_in_ωB97M-V": 0.75, "in_ωB97X-D3(BJ)": {"parts": [{"part": "Zr", "count": 1, "Hirshfeld_charge_e": 0.66, "Hirshfeld_spin": 0.95}, {"part": "Cl", "count": 1, "distances_Å": {"Zr–Cl": 2.383}, "Hirshfeld_charge_e": -0.27, "Hirshfeld_spin": 0.02}, {"part": "OMe", "count": 2, "distances_Å": {"Zr–O": 1.911}, "Hirshfeld_charge_e": -0.2, "Hirshfeld_spin": 0.01}], "angles_degrees": {"Cl–Zr–O": [121], "O–Zr–O": [119]}, "zero_point_energy_eV": 2.297, "atoms_Å": "Zr 0.000 0.000 0.000; Cl -1.312 -1.859 0.712; C 1.055 0.301 -3.124; O 0.596 0.137 -1.811; H 1.252 1.358 -3.330; H 1.981 -0.264 -3.271; H 0.306 -0.064 -3.834; C 0.848 2.429 2.085; O 0.469 1.387 1.228; H 0.093 3.222 2.067; H 1.808 2.850 1.769; H 0.944 2.059 3.110"}}, {"species": "ZrCl(OMe)2⁺", "spin": "singlet", "starts_relaxed": {"by the learned potential": 30, "by DFT": 2}, "in_ωB97X-D3(BJ)": {"parts": [{"part": "Zr", "count": 1, "Hirshfeld_charge_e": 1.17}, {"part": "Cl", "count": 1, "distances_Å": {"Zr–Cl": 2.303}, "Hirshfeld_charge_e": -0.12}, {"part": "OMe", "count": 2, "distances_Å": {"Zr–O": 1.849}, "Hirshfeld_charge_e": -0.03}], "angles_degrees": {"Cl–Zr–O": [111], "O–Zr–O": [111]}, "zero_point_energy_eV": 2.332, "atoms_Å": "Zr 0.000 0.000 0.000; Cl -2.281 0.237 -0.210; C 0.915 -3.022 -0.832; O 0.532 -1.741 -0.324; H 0.028 -3.519 -1.223; H 1.338 -3.602 -0.012; H 1.656 -2.886 -1.619; C 1.545 1.950 -2.114; O 0.904 1.196 -1.081; H 2.181 1.284 -2.697; H 2.145 2.730 -1.645; H 0.778 2.396 -2.746"}}, {"species": "ZrCl(OMe)2⁻", "spin": "singlet", "spins_relaxed": ["singlet", "triplet"], "starts_relaxed": {"by the learned potential": 52, "by DFT": 4}, "in_ωB97X-D3(BJ)": {"parts": [{"part": "Zr", "count": 1, "Hirshfeld_charge_e": 0.06}, {"part": "Cl", "count": 1, "distances_Å": {"Zr–Cl": 2.437}, "Hirshfeld_charge_e": -0.38}, {"part": "OMe", "count": 2, "distances_Å": {"Zr–O": 1.94}, "Hirshfeld_charge_e": -0.34}], "angles_degrees": {"Cl–Zr–O": [120, 121], "O–Zr–O": [118]}, "zero_point_energy_eV": 2.252, "atoms_Å": "Zr 0.000 0.000 0.000; Cl -1.634 -1.712 0.581; C 0.752 0.748 -3.146; O 0.402 0.388 -1.858; H 1.402 -0.013 -3.602; H -0.140 0.858 -3.780; H 1.292 1.705 -3.159; C 1.627 1.794 2.271; O 0.928 1.006 1.377; H 2.395 1.206 2.794; H 0.954 2.223 3.027; H 2.131 2.626 1.759"}}], "notes_on_the_results": {"doubts": ["The methods disagree on the spin of Zr(OMe)2: the triplet is lower in PBE0-D3(BJ) and r²SCAN-D4, by up to 0.05 eV. The relaxed Zr(OMe)2 is taken as the singlet in every method.", "In ωB97M-V, Zr(OMe)2 is a mixture of spins (⟨S²⟩ is 0.52, against 0.00 for a pure singlet), and no energy is corrected for that.", "The singlet of ZrCl(OMe) lies too close to its triplet to be sure of its spin."]}, "run_times": ["ωB97X-D3(BJ) relaxations of a neutral species, with its vibrations, and its single points in four functionals and with spin–orbit coupling, and its ions at that structure, its Hartree–Fock orbitals and its dipole in small fields, in PySCF, 2 runs (11 to 12 atoms): 1,036 to 1,101 s each on 8 vCPUs (AMD EPYC).", "CCSD(T) in a quadruple-zeta basis, in PySCF, 12 runs (11 to 12 atoms): 503 to 5,410 s each on 16 vCPUs (AMD EPYC, Intel Xeon).", "search over the ions' shapes, conformers and spins, with the learned potential OrbMol-v2, 4 runs (5 to 12 atoms): 34 to 63 s each on 4 vCPUs (AMD EPYC, Intel Xeon).", "ωB97X-D3(BJ) relaxations of a cation, with its vibrations, and its single points in four functionals and with spin–orbit coupling, in PySCF, 2 runs (11 to 12 atoms): 576 to 742 s each on 8 vCPUs (AMD EPYC, Intel Xeon).", "ωB97X-D3(BJ) relaxations of an anion, with its vibrations, and its single points in four functionals and with spin–orbit coupling, in PySCF, 2 runs (11 to 12 atoms): 906 to 1,075 s each on 8 vCPUs (AMD EPYC).", "search over shapes, conformers and spins, with the learned potential OrbMol-v2, 2 runs (7 to 11 atoms): 40 to 46 s each on 4 vCPUs (AMD EPYC).", "ωB97X-D3(BJ) relaxations of a neutral species, with its vibrations, and its single points in four functionals and with spin–orbit coupling, and its ions at that structure, its Hartree–Fock orbitals and its dipole in small fields, in PySCF, 3 runs (1 to 7 atoms): 20 to 1,558 s each on 4 vCPUs (AMD EPYC).", "CCSD(T) in a quadruple-zeta basis, in PySCF, 6 runs (1 to 5 atoms): 6 to 30 s each on 4 vCPUs (AMD EPYC).", "ωB97X-D3(BJ) relaxations of a cation, with its vibrations, and its single points in four functionals and with spin–orbit coupling, in PySCF, 3 runs (1 to 7 atoms): 14 to 765 s each on 4 vCPUs (AMD EPYC).", "ωB97X-D3(BJ) relaxations of an anion, with its vibrations, and its single points in four functionals and with spin–orbit coupling, in PySCF, 3 runs (1 to 7 atoms): 13 to 973 s each on 4 vCPUs (AMD EPYC).", "CCSD(T) in a quadruple-zeta basis, in PySCF, 6 runs (7 atoms): 603 to 1,319 s each on 8 vCPUs (AMD EPYC, Intel Xeon)."]}